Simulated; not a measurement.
{"formula": "ScAg2Sb", "space_group": "P4/mmm", "property": "electric field gradients and quadrupole couplings", "method": {"name": "r²SCAN", "program": "dft", "known_error": "In our tests on 74 crystals, 83 quadrupole couplings of various elements lay typically 10% from the measured ones, and within 25% four times in five, though small ones can be far off."}, "notes": ["The gradients are for atoms at rest. Vzz is the tensor's principal value of largest size. A coupling is the size of eQVzz/h, for the isotope's tabulated quadrupole moment Q (Stone, IAEA, INDC(NDS)-0833, 2021).", "Spin–orbit coupling is left out, which can move the gradients at and beside Sb. In our tests it moved some heavy elements' by next to nothing, and Bi's in Bi₂Se₃ by over half."], "caution": "Some of these results are doubtful; see the notes after them.", "values": {"sites": {"Sc": {"Vzz_1e21_V_per_m2": 0.85, "asymmetry": 0.0, "isotope": "45Sc", "quadrupole_coupling_size_MHz": 4.53, "highest_NQR_line_MHz": 0.971}, "Ag": {"Vzz_1e21_V_per_m2": -5.02, "asymmetry": 0.02}, "Sb": {"Vzz_1e21_V_per_m2": 35.9, "asymmetry": 0.0, "Vzz_axis": "along c", "isotope": "121Sb", "quadrupole_coupling_size_MHz": 472, "highest_NQR_line_MHz": 142}}}, "structure": {"cell": {"a": 4.108, "c": 4.803}, "sites": [["Sc", "1a", 0, 0, 0], ["Ag", "2e", 0, 0.5, 0.5], ["Sb", "1c", 0.5, 0.5, 0]], "relaxed_in": "r²SCAN", "starting_structure": "a calculated one from the Alexandria database"}, "ground_state": {"method": "r²SCAN", "program": "dft", "energy_above_hull_meV_per_atom": 165, "magnetic_order": "none"}, "notes_on_the_results": {"notes": ["By Löwdin's projections, Sb's p orbital along the axis of Vzz holds 1.20 electrons, and the two across it 1.39 each on average. These counts move charge from anions to cations, so they compare only between sites with like neighbours, and to about 0.03 electron. In our tests an imbalance of under 0.2 electron followed the gradient poorly.", "At Sc and Ag, a coarser mesh of k-points may change the gradient by up to a quarter, or by 0.04 × 10²¹ V/m² where it is small."]}, "run_times": {"this_property": ["r²SCAN single point with electric field gradients (4 atoms, 12,274 k-points): 26 s on 16 vCPUs (Intel Xeon).", "r²SCAN single point with electric field gradients (4 atoms, 4,704 k-points): 43 s on 4 vCPUs (Intel Xeon).", "r²SCAN single point (4 atoms, 2,592 k-points): 41 s on 4 vCPUs (Intel Xeon).", "Together these used 13 vCPU-minutes."]}}